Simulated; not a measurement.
{"formula": "SrMnSi2O6", "space_group": "C2/c", "property": "lattice thermal conductivity", "of": {"temperature_K": 600}, "method": {"name": "the phonons' Boltzmann equation with three-phonon, four-phonon and isotope scattering but none by spins, and wave-like tunnelling between branches, on forces from r²SCAN+U", "program": "The DFT code, phono3py 4.13 and FourPhonon 1.3, with our own scripts for the force constants", "known_error": "In our test of r²SCAN near 300 K on 44 crystals that are bonded in three dimensions, it lay typically 13% above single crystals' measured values and 50% above polycrystals', and one in ten was off by a factor of 2. None of those was a metal or a magnet, or held hydrogen."}, "notes": ["The crystal is taken as perfectly ordered, and any mixing of its elements on one kind of site, as in a solid solution, would usually lower the conductivity, and greatly if their masses differ widely.", "The conductivity is a mean over directions, for the perfect lattice as it is at 0 K, whether or not that survives to this temperature.", "The force constants were fitted to the forces in 70 randomly displaced supercells, with Born charges found by perturbation theory with PBEsol+U, on the crystal as relaxed in that, with a U of 3.9 eV on Mn.", "The forces are those of the antiferromagnetic state that was calculated, at 0 K. Heat that the spins carry is left out, and so is their scattering of phonons. That scattering would lower the lattice's part, above all where the spins are disordered. In our test at 300 K, MnF₂, MnO and MnTe, and NiO and Fe₂O₃ with a U, came out at 0.7 to 1.4 times their measured conductivities, but Cr₂O₃ at 3.4 times.", "The strongest bonds set the cubic forces' share, which says little of a loosely held atom.", "The carriers' medians are weighted by the heat that each mode carries, and that of the free path needn't be the product of the other two. These medians follow whichever modes still carry the heat, so more scattering can raise them.", "Branches are counted from the lowest at each wavevector.", "The phonons' mesh has 350 wavevectors, and a listed mode's share of the heat is that of all its equivalent wavevectors together. The modes nearest Γ also stand for the longer waves that the mesh misses, so their shares, and those of the lowest frequencies, depend on the mesh.", "Tunnelling between branches is in the conductivity, and is left out of the shares of the heat and of the medians.", "The heat capacity and the diffusivity too are the vibrations' alone.", "Wavevectors q are in the reciprocal axes of the conventional cell.", "The remaining notes are on the crystal's structure and ground state.", "In our tests on oxides of divalent Mn or Ni, the gap in r²SCAN with a U was mostly too narrow, by up to 1.8 eV.", "r²SCAN+U can choose the wrong magnetic order, or give one to a crystal that really has none."], "values": {"conductivity_W_per_m_K": 2.6, "conductivity_by_axis_W_per_m_K": {"a": 2.2, "b": 1.9, "c": 3.5}, "isotopically_pure_conductivity_W_per_m_K": 2.6, "conductivity_in_100_nm_grains_W_per_m_K": 2.3, "conductivity_by_axis_within_one_100_nm_grain_W_per_m_K": {"a": 2.0, "b": 1.7, "c": 3.3}, "frequency_below_which_heat_is_carried_in_100_nm_grains_cm-1": {"50%": 103, "90%": 541}, "percent_of_heat_by_the_lowest_three_branches_in_100_nm_grains": 40, "lattice_thermal_diffusivity_mm2_per_s": 0.85, "isochoric_heat_capacity_MJ_per_m3_K": 3.03, "heat_carriers": {"median_free_path_nm": 4.1, "median_speed_km_per_s": 3.0, "median_lifetime_ps": 1.6, "percent_of_heat_capacity_that_carries_half_the_heat": 1.6}, "frequency_below_which_heat_is_carried_cm-1": {"50%": 90, "90%": 524}, "percent_of_heat_by_frequency_cm-1": {"0 to 100": 54, "100 to 200": 16, "200 to 300": 8, "300 to 400": 4, "400 to 500": 6, "500 to 600": 3, "600 to 700": 2, "700 to 800": 0, "800 to 900": 2, "over 900": 5}, "percent_of_heat_by_branch": {"1": 14, "2": 17, "3": 16, "4": 6, "5": 7, "6": 1, "7 to 60": 38}, "modes_that_carry_the_most_heat": [{"branch": 3, "at": "q = (1/5, 0, 0)", "equivalent_wavevectors": 2, "frequency_cm-1": 47, "speed_km_per_s": 6.6, "lifetime_ps": 12, "percent_of_heat": 4.0}, {"branch": 3, "at": "q = (0, 1/5, 0)", "equivalent_wavevectors": 2, "frequency_cm-1": 45, "speed_km_per_s": 6.2, "lifetime_ps": 10, "percent_of_heat": 3.3}, {"branch": 1, "at": "q = (1/5, 1/5, 0)", "equivalent_wavevectors": 4, "frequency_cm-1": 31, "speed_km_per_s": 3.0, "lifetime_ps": 18, "percent_of_heat": 2.4}, {"branch": 2, "at": "q = (1/5, 0, 0)", "equivalent_wavevectors": 2, "frequency_cm-1": 28, "speed_km_per_s": 4.2, "lifetime_ps": 16, "percent_of_heat": 2.3}, {"branch": 5, "at": "q = (0, 1/5, 1/7)", "equivalent_wavevectors": 4, "frequency_cm-1": 84, "speed_km_per_s": 5.6, "lifetime_ps": 3.5, "percent_of_heat": 1.9}, {"branch": 1, "at": "q = (0, 0, 1/7)", "equivalent_wavevectors": 2, "frequency_cm-1": 32, "speed_km_per_s": 3.2, "lifetime_ps": 13, "percent_of_heat": 1.6}, {"branch": 3, "at": "q = (1/5, 1/5, 0)", "equivalent_wavevectors": 4, "frequency_cm-1": 66, "speed_km_per_s": 5.7, "lifetime_ps": 3.2, "percent_of_heat": 1.6}, {"branch": 2, "at": "q = (1/5, 0, −1/7)", "equivalent_wavevectors": 2, "frequency_cm-1": 42, "speed_km_per_s": 3.9, "lifetime_ps": 9.6, "percent_of_heat": 1.5}], "heat_capacity_weighted_anharmonic_linewidth_percent_of_frequency": 3.9, "cubic_forces_at_classical_thermal_displacements_percent_of_harmonic": 20, "four_phonon_percent_of_heat_carrying_phonons_scattering": 15, "tunnelling_percent_of_conductivity": 26}, "structure": {"cell": {"a": 9.997, "b": 9.431, "c": 5.293, "beta": 103.79}, "sites": [["Sr", "4e", 0, 0.194, 0.25], ["Mn", "4e", 0, 0.5971, 0.25], ["Si", "8f", 0.2164, 0.0897, 0.7801], ["O", "8f", 0.1186, 0.4156, 0.148], ["O", "8f", 0.1437, 0.2386, 0.701], ["O", "8f", 0.1557, 0.0159, 0.0186]], "relaxed_in": "r²SCAN+U (U = 1.7 eV on Mn)", "starting_structure": "a guess, made by putting other elements into another crystal's structure, and relaxing or resizing it with learned potentials"}, "ground_state": {"method": "r²SCAN+U", "program": "dft", "energy_above_hull_meV_per_atom": 0, "magnetic_order": "antiferromagnetic"}, "notes_on_the_results": {"notes": ["The conductivity would be 14% higher without four-phonon scattering, and unchanged in the relaxation-time approximation.", "Our own correction for the longest sound waves, which phono3py's mesh samples poorly, gives 9% of the conductivity.", "The grains' walls are taken to scatter every phonon. The conductivity in grains includes 0.67 W/(m K) of tunnelling, which was calculated again with the walls' scattering added to the modes' widths. The values by axis within one grain include tunnelling.", "Tunnelling isn't calculated again for the mean values without four-phonon scattering and with one isotope of each element, but is held at 0.67 W/(m K).", "By the fitted force constants, the lowest optical mode at Γ is 67 cm⁻¹, with 78% of its kinetic energy on Sr and 10% on O; and the lowest mode of the waves that double the cell, at q = (1/2, 1/2, 0), is 58 cm⁻¹, with 59% of its kinetic energy on Sr, 18% on O and 13% on Si. A mode can be low because its atoms are heavy, so these shares needn't show which atom is held most loosely.", "A separate calculation of its harmonic spectrum, by frozen waves, found no imaginary mode at its own wavevectors."]}, "run_times": {"this_property": ["Drawing of randomly displaced supercells: 4 s on 4 vCPUs (Intel Xeon).", "r²SCAN+U single point, 74 runs (spin-polarised): from 12 s (60 atoms, 2×2×2 k-mesh) to 46 s (100 atoms, 2×2×2 k-mesh) on 16 vCPUs (AMD EPYC), summing to 29 min.", "PBEsol+U single point (20 atoms, 40 k-points, spin-polarised): 17 s on 4 vCPUs (AMD EPYC).", "PBEsol+U single point (20 atoms, 180 k-points, spin-polarised): 20 s on 16 vCPUs (AMD EPYC).", "PBEsol+U relaxation (20 atoms, 40 k-points, spin-polarised, 6 steps): 12 s on 16 vCPUs (AMD EPYC).", "PBEsol+U single point with band energies, 2 runs (20 atoms, 180 k-points, spin-polarised): 25 s (bands at 32 k-points) and 33 s (bands at 88 k-points) on 16 vCPUs (AMD EPYC).", "PBEsol+U DFPT permittivity and Born charges with their ground state (20 atoms, 40 k-points, further k-points of its own for the field's response, spin-polarised): 46 s on 16 vCPUs (AMD EPYC).", "phono3py and FourPhonon, phonon Boltzmann transport with three-phonon scattering and randomly sampled four-phonon processes, after a fit of force constants to given forces (20 atoms, 350 three-phonon q-points): 5.7 min on 16 vCPUs (AMD EPYC).", "Together these used 9.8 vCPU-hours."]}}